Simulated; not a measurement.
{"formula": "Ag2SnTeS2", "space_group": "Imm2", "property": "vacancy", "of": {"defect": "S vacancy", "charge": 0}, "method": {"name": "r²SCAN+rVV10 supercell, relaxed in a fixed cell", "program": "dft", "known_error": "In 25 pure metals the vacancy's energy was 0.3 eV from the measured one on average and up to 1.1 eV off, and five vacancies other than O's in compounds with a gap were 0.2 to 1.1 eV too low; no alloy or metallic compound was checked, and of magnetic compounds only two oxides, whose O vacancies were 0.3 and 0.9 eV too high."}, "notes": ["Only the neutral defect was calculated, though in a crystal with a gap a charged one may cost less.", "The values leave out spin–orbit coupling.", "The remaining notes are on the crystal's structure and ground state.", "r²SCAN+rVV10 puts Cu's and Ag's filled d levels too high, so such a compound's gap is typically 0.6 to 1.1 eV too narrow, and can close."], "values": {"formation_energy_with_its_atom_put_in_its_element_eV": null, "element_as": null, "change_of_net_moment_muB": null}, "structure": {"cell": {"a": 4.295, "b": 12.346, "c": 6.053}, "sites": [["Ag", "4d", 0, 0.3155, 0], ["Sn", "2a", 0, 0, 0.0825], ["Te", "2b", 0, 0.5, 0.284], ["S", "4d", 0, 0.1661, 0.286]], "relaxed_in": "r²SCAN+rVV10", "starting_structure": "a calculated one, made by putting other elements into a structure from the Materials Project or the Crystallography Open Database and relaxing it with the learned potential PET-OMat"}, "ground_state": {"method": "r²SCAN+rVV10", "program": "dft", "energy_above_hull_meV_per_atom": 67, "magnetic_order": "none"}, "notes_on_the_results": {"notes": ["Its energy isn't settled. Of the 48 atoms over 5.0 Å away, it moves 1 by more than the 0.5 Å that is allowed. The largest such move is Ag's 0.61 Å, so the supercell may be too small for it, or the crystal unstable. In a supercell of 72 atoms that repeats every 12.1 Å, the calculation gave 1.26 eV for the vacancy, against orthorhombic S₈ (space group Fddd). A lone vacancy's energy in this crystal may be very different, so nothing here counts as a value. A learned potential (PET-OMat) gave DFT its first guess."]}, "run_times": {"this_property": ["The learned potential PET-OMat, relaxations of a supercell with a vacancy (71 atoms, 1 defect position): 74 s on 16 vCPUs (AMD EPYC).", "r²SCAN+rVV10 relaxation in a fixed cell, 4 runs (8 k-points): from 2.1 min (71 atoms, 10 steps) to 4.4 min (71 atoms, 12 steps) on 16 vCPUs (Intel Xeon), summing to 13 min.", "r²SCAN+rVV10 single point, 10 runs: from 36 s (71 atoms, 8 k-points) to 7.3 min (72 atoms, 3×3×3 k-mesh) on 16 vCPUs (Intel Xeon), summing to 27 min.", "r²SCAN+rVV10 single point, 2 runs (6 atoms): 7 s (96 k-points) and 14 s (324 k-points) on 4 vCPUs (Intel Xeon).", "Together these used 11 vCPU-hours.", "Its runs, timed or not, include those on the perfect crystal, but not any shared ones behind its element's energy."]}}